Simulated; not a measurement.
{"formula": "Pd3AuBi2Sb6", "space_group": "R-3", "property": "optical response and colour of a metal", "method": {"name": "r²SCAN", "program": "dft", "known_error": "In our tests on 21 metals, its reflectance near 633 nm missed the measured one by 4 percentage points in the median, but by 19 to 28 in copper, TiN and AuAl₂, and in an earlier test by 38 in VN."}, "notes": ["The spectrum is that of independent particles, without local fields or spin–orbit coupling. The free electrons' damping isn't calculated, but taken as 0.1 eV. The transitions between bands are smeared by 0.1 eV, and their lifetimes, which would smooth peaks and dips, are left out.", "A reflectance is a flat surface's at normal incidence, and the colour is that of its mirror reflection in daylight. They and ε are means over polarisations. The film is free-standing and has that mean ε, and the sunlight is AM1.5G. The sphere is far smaller than the wavelength, and a value for a range is a mean over photon energy.", "The lowest plasmon is taken as the first energy at which ε₁ rises through zero with an ε₂ under 2, or under 5 if that zero is sharp. The strongest peak of energy loss can lie far higher. Over 8 eV ε₁ often grazes zero, so the plasmon can be many eV wide, and another zero could have counted. Its energy hasn't been tested against measurement."], "values": {"unscreened_plasma_energy_of_free_electrons_eV": 3.38, "polarisation_of_plasmon_and_onset": "none, as they are those of the mean ε", "lowest_plasmon_eV": 15.37, "interband_onset_eV": null, "reflectance_percent": {"450 nm": 66, "550 nm": 64, "633 nm": 63, "650 nm": 63}, "permittivity_at_633_nm": {"ε1": -3.0, "ε2": 33}, "interband_ε2": {"0.5 eV": 54, "0.75 eV": 36, "1 eV": 48, "1.25 eV": 47, "1.5 eV": 43, "2 eV": 33, "3 eV": 16, "5 eV": 5.5}, "plasmonic_quality_−ε1/ε2_at_633_nm": 0.09, "colour_CIELAB": {"L*": 84, "a*": 0, "b*": -2, "C*": 2}, "sunlight_absorbed_by_an_opaque_piece_percent": 36, "daylight_through_a_10_nm_film_percent": 13, "width_of_hyperbolic_range_eV": 0.0, "absorption_of_a_small_sphere_in_water_um2_per_um3": {"400 to 700 nm": 10, "700 to 1350 nm": 3.2}, "mean_interband_ε2_from_800_to_2500_nm": 44}, "structure": {"cell": {"a": 9.467, "c": 11.271}, "sites": [["Pd", "9d", 0.5, 0, 0.5], ["Au", "3b", 0, 0, 0.5], ["Bi", "6c", 0, 0, 0.1326], ["Sb", "18f", -0.0007, 0.2562, 0.6265]], "relaxed_in": "r²SCAN", "starting_structure": "a calculated one, made by putting other elements into a structure from the Materials Project or the Crystallography Open Database and relaxing it with the learned potential PET-OMat"}, "ground_state": {"method": "r²SCAN", "program": "dft", "energy_above_hull_meV_per_atom": 25, "magnetic_order": "none"}, "notes_on_the_results": {"notes": ["The free electrons' plasma energy is 3.38 eV (3.4 across c and 3.3 along c). The mean ε₁ first rises through zero at 0.65 eV, but with an ε₂ of 42 that is too damped to count as a plasmon. The lowest zero that is sharp, or has little loss, is the plasmon at 15.37 eV.", "Up to 8 eV, the mean ε₂ of the transitions between bands has a local peak of 50 at 1.1 eV. It is already over 1 at 0.3 eV, the lowest energy that is looked at, so no onset is given. A clear window, in which it stays under 1 just above the plasmon, is looked for only where the plasmon lies under 5 eV.", "The absorption of a small sphere of it in water has no strong, clear peak between 0.5 and 5 eV, but rises to 96 μm² per μm³ by 5 eV. The sphere's plasmon needs ε₁ near −3.5 and a small ε₂."]}, "run_times": {"this_property": ["r²SCAN single point with independent-particle optics (12 atoms, 250 k-points, 197 bands, k·p interpolation between the k-points): 57 s on 16 vCPUs (AMD EPYC)."]}}